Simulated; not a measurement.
{"formula": "Zr4InC3", "space_group": "P6_3/mmc", "property": "orbital make-up of the electronic states", "method": {"name": "r²SCAN, with Löwdin's projections of the states", "program": "our DFT code", "known_error": "In our tests on 61 crystals, our DFT code and VASP agreed within 0.05 eV on a centre and 1 point on a share nine times in ten, but another choice of orbitals often changes a share by 10 to 60% of itself, and typically moves a centre by 0.1 eV, or by 0.3 for an early metal's d and 0.7 for a metal's p."}, "notes": ["Our DFT code projects the states on free atoms' orbitals, made orthogonal by Löwdin's method, and our own script averages over energy, so counts and shares are approximate.", "A shell's centre is the mean energy of the middle 80% of its filled states, over all its element's atoms, and its marks are the means around their 10% and 90% points. Its count includes its share of the bonds, so a formally empty shell has one too.", "Energies are from the Fermi level, and states are counted down to −17 eV. A shell may have gaps between its marks, so its centre is a mean and needn't be a level. Weight in a distant band can pull a mark far out, and the centre too.", "Densities of states are of both spins, and are converged to about 5%, except beside narrow peaks and in dips. Those at the Fermi level are averaged over about 0.1 eV, so beside a steep edge they take in its tail.", "The rest of the states lies in shells that aren't named, such as most elements' outer s, or in no orbital, as between the atoms. Most metals' empty p shells aren't projected on, so their neighbours' counts and shares take in part of that weight.", "These states are calculated without spin–orbit coupling, which would split In 5p."], "values": {"filled_shells": {"Zr 4d": {"electrons_per_atom": 2.8, "centre_eV": null, "lower_mark_eV": null, "upper_mark_eV": -0.8}, "In 5s": {"electrons_per_atom": 1.2, "centre_eV": -5.2, "lower_mark_eV": -7.6, "upper_mark_eV": -2.1}, "In 5p": {"electrons_per_atom": 2.2, "centre_eV": -2.19, "lower_mark_eV": null, "upper_mark_eV": -0.7}, "C 2p": {"electrons_per_atom": 3.3, "centre_eV": -2.99, "lower_mark_eV": -4.4, "upper_mark_eV": -1.8}}, "states_at_the_fermi_level_per_eV_per_atom": 0.21, "mean_states_per_eV_per_atom_in_ranges_from_the_fermi_level": {"−1.5 to 0 eV": 0.37, "−0.3 to 0 eV": 0.23, "0 to 0.3 eV": 0.19, "0 to 1.5 eV": 0.29}, "shares_at_the_fermi_level_percent": {"Zr 4d": 77, "In 5p": 10, "C 2p": 7, "In 5s": 2, "the rest": 4}, "states_at_the_fermi_level_per_eV_per_atom_of_its_element": {"Zr 4d": 0.32, "In 5s": 0.033, "In 5p": 0.17, "C 2p": 0.037}}, "structure": {"cell": {"a": 3.361, "c": 25.765}, "sites": [["Zr", "4e", 0, 0, 0.1522], ["Zr", "4f", "1/3", "2/3", 0.0505], ["In", "2c", "1/3", "2/3", 0.25], ["C", "2a", 0, 0, 0], ["C", "4f", "1/3", "2/3", 0.608]], "relaxed_in": "r²SCAN", "starting_structure": "a calculated one from the Open Quantum Materials Database"}, "ground_state": {"method": "r²SCAN", "program": "our DFT code", "energy_above_hull_meV_per_atom": 0, "magnetic_order": "none"}, "notes_on_the_results": {"notes": ["Part of Zr 4d lies far down, among the s bands, which pull its lower mark down to −8.3 eV, and can pull its centre too, which comes out at −2.97 eV, so neither is given as a value.", "Part of In 5p lies far down, among the s bands, which pull its lower mark down to −6.2 eV, so that isn't given as a value.", "Within 1.5 eV of the Fermi level the density of states, per eV and atom and averaged over about 0.1 eV, is highest (0.72) at −1.05 eV. It stays above half of that from −1.43 to −0.83 eV. Within 1.5 eV of the Fermi level it is lowest (0.19) at +0.20 eV."]}, "run_times": {"this_property": ["Our DFT code, r²SCAN single point with density of states (16 atoms, 432 k-points, 1,452-point k-mesh for the density of states): 25 s on 16 vCPUs (AMD EPYC)."]}}